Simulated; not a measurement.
{"molecule": "MoO2(OH)2", "what": "The cross section and rate for the ionisation of dihydroxodioxomolybdenum by electrons, with its polarisability, in the gas", "formula": "H2MoO4", "ligands": {"OH": "hydroxo"}, "about": "Each species is calculated as one molecule in vacuum, in its lowest form found. Molecules are chosen to fill series, and some have never been made.", "series": ["The ions of MO2(OH)2, in the gas", "The ions of MoO2X2, in the gas", "The ions of MoOₙ(OH)2, in the gas", "The ions of MoO2(OH)ₙ, in the gas"], "method": {"structure": "The lowest form found of the neutral, a singlet, from starts that the learned potential OrbMol-v2 proposed. It was relaxed in ωB97X-D3(BJ), in PySCF.", "cross_section": "The binary-encounter-Bethe (BEB) model of Kim and Rudd (Phys. Rev. A 50, 3954), a formula with no fitted constant, on the binding and kinetic energies of Hartree–Fock orbitals from PySCF 2.15.1. Those are in def2-TZVP. The level with the largest share (100%) of the orbital that ωB97X-D3(BJ)'s ion lacks is moved to ωB97M-V's vertical ionisation energy, as is any that lies above that, and the others keep Hartree–Fock's energies, which are often too deep. The rates depend strongly on those levels, so they're rougher than the peak. It's the total over all the ions that a collision gives, but leaves out excitation followed by autoionisation. Orbitals of like energies are listed together. Atoms beyond Ne have that basis uncontracted, and SBKJC core potentials, after Huo and Kim (Chem. Phys. Lett. 319, 576). Ionisation from those cores is left out.", "on_G₀W₀'s_levels": "The same sum, on ωB97X-D3(BJ)'s orbitals in that basis, with their binding energies from PySCF's G₀W₀ (density-fitted, by analytic continuation), and with no level moved. Each estimates a band of the photoelectron spectrum, without spin–orbit coupling, though beyond about 20 eV a real band often breaks up into satellites. Levels that DFT puts deeper than 40 eV only keep DFT's energies, and are marked so. A level's make-up is Löwdin's, in the free atoms' orbitals.", "dipole_and_polarisability": "ωB97M-V without its VV10 term, in PySCF, with all electrons in x2c-TZVPPall and diffuse functions. The polarisability is the electronic part alone, from the dipole in small static fields."}, "checks_against_measurements": ["On 1 measured peak cross section of a transition metal's compound, BEB on Hartree–Fock's levels is off by 0.30 Å² (2.0%), but that is too few to judge. BEB on G₀W₀'s levels is off by 9.7%.", "The rates, and the cross sections away from the peak, aren't checked.", "On 23 measured first photoelectron bands of transition metals' compounds (mostly closed shells), G₀W₀ is off by a mean of 0.25 eV (2.6%) and at most 0.7 eV, which passes the limit of 5% that was set beforehand. Their deeper levels aren't checked.", "On 16 measured polarisabilities (of hydrides, halides, three metallocenes and OsO4), ωB97M-V is off by a mean of 0.31 Å³ (3.6%), which passes the limit of 6% that was set beforehand, as do its trends. It had no case like this one, so this counts as unchecked."], "doubts": ["Some of these results are doubtful; see the notes after them."], "vertical_ionisation_energy_eV": {"ωB97M-V": 11.47, "PBE0-D3(BJ)": 11.27, "r²SCAN-D4": 11.14, "B2GP-PLYP-D3(BJ)": 11.91, "CCSD(T)": 11.57}, "Hartree–Fock_orbitals_[binding_eV,kinetic_eV,electrons]": [[13.4, 63.6, 2, "moved to the ionisation energy"], [13.7, 59.4, 2], [14.0, 64.0, 2], [14.5, 60.6, 4], [15.6, 62.6, 2], [16.2, 55.9, 2], [16.8, 53.8, 2], [17.3, 57.7, 4], [20.1, 53.2, 4], [34.3, 82.8, 4], [36.8, 74.7, 4], [56.0, 50.2, 6], [87.2, 33.2, 2], [560.7, 794.5, 8]], "BEB_cross_section_Å²": {"12 eV": 0.0313, "15 eV": 0.348, "20 eV": 1.88, "30 eV": 4.86, "50 eV": 7.83, "70 eV": 8.98, "100 eV": 9.39, "200 eV": 8.28, "500 eV": 5.28, "1000 eV": 3.31}, "its_peak": {"eV": 101, "Å²": 9.39}, "BEB_rate_coefficient_for_Maxwellian_electrons_m³_per_s": {"kT = 2 eV": {"value": 5.9e-17, "with_the_methods'_highest_and_lowest_ionisation_energies": [5.2e-17, 6.5e-17]}, "kT = 3 eV": {"value": 7.3e-16, "with_the_methods'_highest_and_lowest_ionisation_energies": [6.8e-16, 7.7e-16]}, "kT = 5 eV": {"value": 6.8e-15, "with_the_methods'_highest_and_lowest_ionisation_energies": [6.5e-15, 7e-15]}, "kT = 10 eV": {"value": 4.6e-14, "with_the_methods'_highest_and_lowest_ionisation_energies": [4.6e-14, 4.7e-14]}}, "on_G₀W₀'s_levels": {"G₀W₀_levels_[binding_eV,kinetic_eV,electrons,make-up]": [[11.6, 66.2, 2, "98% O 2p"], [12.2, 64.5, 4, "96% O 2p"], [12.7, 62.9, 4, "95% O 2p"], [13.7, 62.7, 2, "79% O 2p"], [14.2, 57.4, 2, "73% O 2p, 21% Mo 4d"], [14.7, 54.6, 2, "64% O 2p, 33% Mo 4d"], [15.0, 57.6, 4, "62% O 2p, 31% Mo 4d"], [18.0, 54.8, 4, "67% O 2p"], [28.5, 84.4, 4, "82% O 2s"], [31.4, 75.4, 4, "74% O 2s"], [49.1, 49.9, 6, "94% Mo 4p", "DFT's"], [76.0, 33.2, 2, "95% Mo 4s", "DFT's"], [523.9, 793.9, 8, "100% O 1s", "DFT's"]], "BEB_cross_section_Å²": {"12 eV": 0.021, "15 eV": 0.825, "20 eV": 3.09, "30 eV": 6.5, "50 eV": 9.81, "70 eV": 11.0, "100 eV": 11.3, "200 eV": 9.77, "500 eV": 6.14, "1000 eV": 3.83}, "its_peak": {"eV": 94, "Å²": 11.3}, "BEB_rate_coefficient_for_Maxwellian_electrons_m³_per_s": {"kT = 2 eV": 1.1e-16, "kT = 3 eV": 1.3e-15, "kT = 5 eV": 1e-14, "kT = 10 eV": 6.4e-14}, "agreement": "Its first level, at 11.62 eV, is 1% above ωB97M-V's vertical ionisation energy. Its peak is 21% above that on Hartree–Fock's levels, and its rate at kT = 3 eV is 76% above theirs."}, "in_ωB97M-V": {"dipole_moment_D": 2.39, "mean_polarisability_Å³": 7.74}, "atoms_in_ωB97X-D3(BJ)_Å": "Mo 0.000 0.000 0.000; O 0.386 -1.454 -0.726; O 0.455 1.253 -1.007; O -1.848 0.050 0.298; H -2.401 0.808 0.089; O 0.913 0.171 1.627; H 1.342 -0.562 2.076", "notes_on_the_results": {"doubts": ["In the reference determinant of B2GP-PLYP-D3(BJ), MoO2(OH)2⁺ at the neutral's structure is a mixture of spins (⟨S²⟩ is 0.95, against 0.75 for a pure doublet), which makes B2GP-PLYP-D3(BJ) less sure."]}, "run_times": ["ωB97X-D3(BJ) relaxations of a neutral species, with its vibrations, and its single points in four functionals and with spin–orbit coupling, and its ions at that structure, its Hartree–Fock orbitals and its dipole in small fields, in PySCF (7 atoms): 488 s on 4 vCPUs (AMD EPYC).", "ωB97X-D3(BJ) single points of a neutral and its cation, with the neutral's Hartree–Fock orbitals and G0W0 levels, in PySCF (7 atoms): 48 s on 4 vCPUs (Intel Xeon)."]}